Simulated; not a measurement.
{"formula": "MnGeTeO6", "space_group": "P312", "property": "magnetic ground state among collinear orders", "method": {"name": "r²SCAN+U (U = 1.7 eV on Mn)", "program": "dft", "known_error": "On oxides and halides with a U in our tests, it told rightly whether a magnet has a net moment or is an antiferromagnet in 158 of 184, missed measured ordered moments by 0.3 μB on average, and gave an order to 10 of 11 that really have none. Its competing phases and elements may have used one too. Put on one zero, their energies agreed within 0.13 meV per atom in nine of ten, but about one magnetic run in fifty ended in another state."}, "notes": ["The moments are spins alone, and a site's is that within a sphere whose radius is about 0.4 of its atom's shortest bond.", "The values with spin–orbit coupling rest on a further run, with no atom moved and the spins started along c. All the others leave it out.", "In our tests on oxides of divalent Mn or Ni, the gap in r²SCAN with a U was mostly too narrow, by up to 1.8 eV."], "caution": "Some of these results are doubtful; see the notes after them.", "values": {"magnetic_order": "antiferromagnetic", "kind_of_order_is_decided_in_this_method": true, "net_moment_μB_per_formula_unit": 0.0, "site_moments_μB": {"Mn": [4.35, -4.35]}, "with_spin_orbit": {"sizes_of_spin_moments_μB": {"Mn": 4.35}}, "without_it_on_the_same_k_points": {"sizes_of_spin_moments_μB": {"Mn": 4.35}}, "list_of_orders": [{"order": "the ground state's order (spins opposed in half of the Mn–Mn pairs at 4.70 Å and 2/3 at 5.01 Å)", "energy_meV_per_magnetic_atom": -4.0}, {"order": "spins opposed in all of the Mn–Mn pairs at 4.70 Å and none at 5.01 Å", "energy_meV_per_magnetic_atom": -4.0}, {"order": "spins opposed in none of the Mn–Mn pairs at 4.70 Å and 2/3 at 5.01 Å", "energy_meV_per_magnetic_atom": -3.2}, {"order": "spins opposed in all of the Mn–Mn pairs at 4.70 Å and 2/3 at 5.01 Å", "energy_meV_per_magnetic_atom": -2.6}, {"order": "parallel spins", "energy_meV_per_magnetic_atom": 0}]}, "structure": {"cell": {"a": 5.012, "c": 4.697}, "sites": [["Mn", "1a", 0, 0, 0], ["Ge", "1d", "1/3", "2/3", 0.5], ["Te", "1f", "2/3", "1/3", 0.5], ["O", "6l", 0.0045, 0.3655, 0.7235]], "relaxed_in": "r²SCAN+U (U = 1.7 eV on Mn)", "starting_structure": "a calculated one from the Open Quantum Materials Database"}, "ground_state": {"method": "r²SCAN+U", "program": "dft", "energy_above_hull_meV_per_atom": 0}, "notes_on_the_results": {"notes": ["By their coarse meshes of k-points, the list's energies can be several meV off.", "Spins are opposed in half of the Mn–Mn pairs at 4.70 Å and in 2/3 at 5.01 Å. The spins form (1 1 −1) layers 2.2 Å apart, two up and two down.", "This is the lowest state found from six collinear starts. The list's distances and energies, per Mn, are from rougher runs with fewer k-points, on the structure relaxed from parallel spins. With the full k-points, and relaxed only where that promised a gain, this state lies 4.0 meV per Mn below parallel spins. Relaxing this order promised next to no gain, so its structure is the one to which the parallel start relaxed."]}}